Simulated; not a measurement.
{"formula": "Ti2Fe2Ru2GaAl", "space_group": "P-4m2", "property": "band gap", "method": {"name": "HSE06, without phonons or spin–orbit coupling", "program": "dft", "known_error": "In our tests on 44 magnetic insulators of 3d metals, HSE06 missed the measured gap, mostly an edge of absorption, by 0.7 eV on average, and was usually too wide."}, "notes": ["Whether the gap is direct is judged in the zone of the magnetic cell, which is 4 times as large as the crystal's primitive cell and folds its bands.", "HSE06 can open a false gap in a magnetic chalcogenide, pnictide or intermetallic compound of V, Cr, Fe, Co or Ni that is really a metal, or make a real gap far too wide: in one of our tests three times the measured one.", "The remaining notes are on the crystal's structure and ground state.", "r²SCAN puts the magnetic metals Cr, Fe and Co too low in energy beside many of their compounds, so one that has been made can seem unstable, most of all where that element is among its competing phases.", "r²SCAN can give a metal moments that are too large, or that the real one lacks, and can choose the wrong order."], "structure": {"cell": {"a": 4.249, "c": 5.933}, "sites": [["Ti", "1a", 0, 0, 0], ["Ti", "1c", 0.5, 0.5, 0.5], ["Fe", "2g", 0, 0.5, 0.251], ["Ru", "2g", 0, 0.5, 0.7456], ["Ga", "1b", 0.5, 0.5, 0], ["Al", "1d", 0, 0, 0.5]], "relaxed_in": "r²SCAN", "starting_structure": "a calculated one from the Open Quantum Materials Database"}, "values": {"band_gap_eV": 0.33, "gap_type": "indirect", "least_direct_gap_eV": 0.64}, "ground_state": {"method": "r²SCAN", "program": "dft", "energy_above_hull_meV_per_atom": 80, "band_gap_eV": 0.0, "magnetic_order": "antiferromagnetic"}, "run_times": {"this_property": ["HSE06 single point with band energies, 2 runs (32 atoms, 3×3×3 k-mesh, spin-polarised): 2.5 min (bands at 3 k-points) and 2.9 min (bands at 8 k-points) on 32 vCPUs (AMD EPYC).", "HSE06 single point (32 atoms, 3×3×3 k-mesh, spin-polarised): 2.3 min on 16 vCPUs (AMD EPYC).", "Together these used 3.5 vCPU-hours."]}}